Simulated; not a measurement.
{"step": "Ta(NH)Br5* → TaBr5* + NH*", "face": "ε-TaN(10-11)", "about": "Part of a network of reactions for the thermal atomic layer deposition of TaN on itself. The slab was cut from the crystal at rev-vdW-DF2's lattice (a = 5.210, c = 2.913 Å), and is 9.2 Å thick, with its lowest 58% of atoms held and N outermost. In rev-vdW-DF2 it had the lowest surface energy of 12 endings with the film's own formula, of 4 low-index faces that aren't polar, each in its smallest cell. In rev-vdW-DF2's tests of this slab with Cl, CO and an adatom, a finer k-mesh than the energies' moved an energy of adsorption by up to 0.02 eV (0.7%), a wider cell (where the site was the same) by 0.006 eV (0.3%), and more held layers by 0.03 eV (1.1%), where the percentages are of those energies' mean size. Vibrations are taken on a rigid slab, so by the reduced mass the stretch of a bond to one of its N, other than H's, can be a quarter or more too low. The film is taken to be this form of the crystal, though it may grow in another, or be amorphous.", "method": "Plane-wave PAW DFT in our DFT code. rev-vdW-DF2 made the structures and vibrations, from starts that learned potentials proposed, and r²SCAN+rVV10, optB88-vdW and RPBE are single points on those structures. optB88-vdW is close kin to rev-vdW-DF2, so their agreement shows little, and RPBE has no dispersion, so it binds large fragments too weakly. A star marks what is adsorbed. Each fragment is alone in its cell on a clean face, where a film that grows is crowded and rough. Energies are electronic, with no zero-point energy unless they say so. The slab is Ta48N48, with its lowest 56 atoms held, in a cell of 1.12 nm² by 27.5 Å, with a dipole correction. Its k-mesh is 2×2 shifted for structures and 3×3 shifted for energies, which are extrapolated from a Gaussian smearing of 0.2 eV. Each energy had a search for lower electronic states. rev-vdW-DF2's also tested for a magnet, and the other methods have spin only where it found one. Wavenumbers are with the slab held still, so by the reduced mass the stretch of a bond to one of its atoms is too low, by up to about half where that atom is much the lighter. Reactants and products are each at their lowest found, and apart, from runs that aren't among those timed here. For a metal complex that any cycle doses, a whole silane, H2, O2, O3 and N2O, that is only among the forms in which it lands from the gas. Atoms count as bonded within 1.22 times the sum of their covalent radii plus 0.1 Å, and hollows of different stacking aren't told apart.", "search": "The learned potential PET-MAD began 36 scans and 80 guesses with the bonds half made, and refined the lowest. Another learned potential climbed from 32 copies of the lowest tops. DFT tried 3 of the lowest paths, and a lower one may exist. Moves between sites and conformers are taken to be faster than the step. One calculator jumped between all these structures, which is the likely cause of any warning on its trajectory's energy.", "known_errors": ["Against 15 barriers of small molecules on Ru, Rh, Ir and NiAl, derived from measurements (three are those of functionals that match molecular beams, one of them RPBE), the mean absolute error was 0.41 eV (46% of the mean size) in rev-vdW-DF2, 0.50 (55%) in r²SCAN+rVV10, 0.35 (39%) in optB88-vdW and 0.16 (18%) in RPBE. On average rev-vdW-DF2 put the 7 from the gas 0.56 eV (77%) too low, the 5 splittings on the surface 0.29 eV (31%) too low and the 3 recombinations 0.28 eV (22%) too high. In rev-vdW-DF2, 29 differences between them of over 0.2 eV (0.87 on average) were 58% off, and 86% had the right sign. So rev-vdW-DF2 missed our pass mark (0.2 eV and 25%, with differences under 50% off and 85% right in sign). RPBE met it. Trends between faces are barely tested. No measured case had a halogen, a precursor or a large ligand, or was on Mo or a silicide.", "In all 26 whole reactions that were checked against tabulated enthalpies (of metal halides, carbonyls and RuO₄), all four methods put the way from the gaseous precursor to the film too far uphill, by a mean 1.6 to 1.9 eV a molecule (47% to 57% of the mean size). Their spread doesn't show this error, and how it's shared among the steps is unknown.", "A random 162 steps were searched again on PET-MAD alone, about three times as hard and from another seed. In rev-vdW-DF2 its top was over 0.1 eV lower (about 14% of a typical barrier) in 24, and that much higher in 11. Only 10 of the lower ones were converged saddles that lead to the products, and those were at most 0.5 eV lower.", "As a test of the program alone, VASP made r²SCAN+rVV10 single points on the same structures for 1099 steps of smaller fragments without spin. Its barriers differed from our DFT code's by a mean 0.004 eV (0.6% of their mean size), and by at most 0.03."], "outcome": "On the lowest proposed path DFT couldn't converge this step's saddle, so the barrier is only an estimate, which may be too high or too low. The top is no stationary point: DFT relaxed it with its reacting coordinates held where PET-MAD's path was highest, and with springs on any other bond within the adsorbate that was about to part. ", "in_rev-vdW-DF2": {"apart": {"Ta(NH)Br5*": "Ta to 4 Ta; Br to 1 Ta (×3); N to 2 Ta", "NH*": "N to 3 Ta"}, "at_the_top": {"bonds_to_the_slab_Å": {"Ta1–Ta(s)": [3.24, 3.58], "Br2–Ta(s)": [2.81], "Br5–Ta(s)": [2.75], "Br6–Ta(s)": [2.58], "N7–Ta(s)": [2.04, 2.08]}, "own_bonds_Å": {"Ta1–Br2": 2.61, "Ta1–Br3": 2.53, "Ta1–Br4": 2.5, "Ta1–Br5": 2.67, "Ta1–Br6": 2.78, "Ta1–N7": 2.51, "N7–H8": 1.03}, "bader_charge_e": -1.71, "bader_charges_e": {"Ta1": 1.76, "Br2": -0.49, "Br3": -0.47, "Br4": -0.45, "Br5": -0.51, "Br6": -0.53, "N7": -1.39, "H8": 0.37}, "work_function_eV": {"clean": 4.28, "with_it": 5.29}, "d_band_centre_of_the_bonded_atoms_when_clean_eV": 0.9, "largest_move_of_a_slab_atom_Å": 0.21, "structure_Å": "Ta1 0.00 0.00 2.09; Br2 -2.46 -0.82 1.84; Br3 2.35 -0.23 3.00; Br4 -0.71 0.05 4.49; Br5 -0.52 2.62 2.15; Br6 0.19 -2.78 2.07; N7 1.50 1.22 0.49; H8 2.26 1.41 1.15; Ta(s) -1.66 0.10 -0.69; Ta(s) 0.55 -2.45 -0.46; Ta(s) 0.46 2.78 -0.41; Ta(s) 1.81 0.13 -1.20"}}, "notes": ["TaBr5* has no energy, as it relaxed to TaBr3* + 2 Br*.", "Past the top further bonds part, to give TaBr2* + NH* + 3 Br*, so the path doesn't end at the equation's products, and any backward rate follows only from detailed balance."], "run_times": ["a search for a fragment's poses with the learned potential PET-MAD (104 atoms): 998 s on 16 vCPUs (AMD EPYC).", "a search for a step's saddles with the learned potential PET-MAD (104 atoms): 2,587 s on 16 vCPUs (Intel Xeon).", "rev-vdW-DF2 search for a saddle and its ends in our DFT code, with the learned potential PET-MAD choosing the steps (104 atoms): 10,167 s on 16 vCPUs (AMD EPYC).", "rev-vdW-DF2 relaxation of a slab in our DFT code (96 atoms): 72 s on 16 vCPUs (AMD EPYC).", "rev-vdW-DF2 single point on a slab in our DFT code, with a search for lower electronic states, 3 runs (96 to 104 atoms): 88 to 1,645 s each on 16 vCPUs (AMD EPYC, Intel Xeon).", "r²SCAN+rVV10 single point on a slab in our DFT code, with a search for lower electronic states, 2 runs (96 to 104 atoms): 280 to 506 s each on 16 vCPUs (AMD EPYC, Intel Xeon).", "optB88-vdW single point on a slab in our DFT code, with a search for lower electronic states, 2 runs (96 to 104 atoms): 111 to 127 s each on 16 vCPUs (AMD EPYC, Intel Xeon).", "RPBE single point on a slab in our DFT code, with a search for lower electronic states, 2 runs (96 to 104 atoms): 103 to 182 s each on 16 vCPUs (Intel Xeon).", "searches for saddles and their ends with a learned potential, and not DFT (104 atoms): 32 s on one shared H100.", "rev-vdW-DF2 force constants of an adsorbate by finite differences in our DFT code, 2 runs (104 atoms): 933 to 1,953 s each on 16 vCPUs (Intel Xeon)."]}